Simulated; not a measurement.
{"formula": "SrZn3Al", "space_group": "I4mm", "property": "relaxed structure and formation energy", "method": {"name": "r²SCAN", "program": "dft", "known_error": "On alloys and other crystals with few anions or none in our tests, it missed measured formation enthalpies by 0.05 eV per atom and volumes by 1.5% on average. Its competing phases and elements may have used any of our builds. Put on one zero, their energies agreed within 0.13 meV per atom in nine of ten, but about one magnetic run in fifty ended in another state."}, "notes": ["The hull is built from a list of measured and predicted phases of these elements, in the same method. Most of those were relaxed by a learned potential and then loosely by DFT, which in a few left the potential's cell as it was.", "The states at the Fermi level are averaged over about 0.1 eV.", "A label such as Zn1 counts that element's sites, in the structure's order.", "The formation energy is relative to fcc Sr (ferromagnetic in r²SCAN, unlike the real metal; the moments lower that metal by about 8 meV per Sr atom), hcp Zn and fcc Al.", "Our list of phases has no other structure of this formula, so none was compared."], "values": {"formation_energy_eV_per_atom": -0.249, "energy_above_hull_meV_per_atom": 44, "cohesive_energy_eV_per_atom": 2.21, "band_gap_eV": 0.0, "states_at_fermi_level_per_eV_per_atom": 0.43, "unenhanced_sommerfeld_coefficient_mJ_per_K2_per_mol_of_atoms": 1.02, "density_g_per_cm3": 5.02, "volume_Å3_per_atom": 20.55, "magnetic_order": "none", "dimensions_of_bonding": 3, "is_polar": true, "nearest_neighbours_Å": {"Zn–Al": 2.58, "Zn–Zn": 2.58, "Sr–Zn": 3.35}, "neighbours": {"Sr": "12 Zn (4 at 3.35, 4 at 3.42 and 4 at 3.48 Å) and 4 Al at 3.39 Å", "Zn1": "4 Zn at 2.58 Å, 1 Al at 2.62 Å and 4 Sr at 3.35 Å", "Zn2": "2 Al at 2.58 Å, 6 Zn (2 at 2.58 and 4 at 3.10 Å) and 4 Sr (2 at 3.42 and 2 at 3.48 Å) [distorted cuboctahedron]", "Al": "5 Zn (4 at 2.58 and 1 at 2.62 Å) and 4 Sr at 3.39 Å"}, "lowest_mixture_of_other_formulas": [{"formula": "SrZn2Al2", "space_group": "I4/mmm", "share_of_atoms": 0.5, "formation_energy_eV_per_atom": -0.329, "structure_is_by_analogy": true}, {"formula": "SrZn5", "space_group": "Pnma", "share_of_atoms": 0.4, "formation_energy_eV_per_atom": -0.26, "structure_is_from": "the Materials Project"}, {"formula": "SrZn2", "space_group": "Imma", "share_of_atoms": 0.1, "formation_energy_eV_per_atom": -0.246, "structure_is_from": "the Materials Project"}], "energy_above_that_mixture_meV_per_atom": 44}, "structure": {"cell": {"a": 4.389, "c": 10.667}, "sites": [["Sr", "2a", 0, 0, 0], ["Zn", "2a", 0, 0, 0.3814], ["Zn", "4b", 0, 0.5, 0.2537], ["Al", "2a", 0, 0, 0.6267]], "relaxed_in": "r²SCAN", "before_relaxation": {"source": "a calculated one from the Alexandria database", "space_group": "I4mm", "cell": {"a": 4.367, "c": 11.054}, "sites": [["Sr", "2a", 0, 0, 0], ["Zn", "2a", 0, 0, 0.3861], ["Zn", "4b", 0, 0.5, 0.253], ["Al", "2a", 0, 0, 0.6245]]}}, "notes_on_the_results": {"notes": ["DFT reaches this structure both by itself and after a learned potential has taken the relaxation's first steps. No distortion of lower symmetry was looked for, except any that an order of spins or orbitals brings, so the crystal may be unstable against one.", "No lower state came from starting with parallel spins."]}, "run_times": {"relaxation_and_ground_state": ["The learned potential PET-MAD, first guess at the structure, which DFT may not use (5 atoms): 13 s on 4 vCPUs (AMD EPYC).", "r²SCAN single point, 6 runs (5 atoms): from 7 s (400 k-points, light settings) to 11 s (864 k-points) on 4 vCPUs (AMD EPYC), summing to 52 s.", "r²SCAN relaxation, 2 runs (5 atoms): 8 s (147 k-points, 4 steps) and 12 s (400 k-points, 6 steps) on 4 vCPUs (AMD EPYC).", "r²SCAN single point with band energies (5 atoms, 512 k-points, bands at 199 k-points): 17 s on 4 vCPUs (AMD EPYC).", "Together these used 6.8 vCPU-minutes."]}}